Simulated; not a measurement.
{"formula": "Y4ScAg3", "space_group": "Pmmm", "property": "relaxed structure and formation energy", "method": {"name": "r²SCAN", "program": "dft", "known_error": "On alloys and other crystals with few anions or none in our tests, it missed measured formation enthalpies by 0.05 eV per atom and volumes by 1.5% on average. Its competing phases and elements may have used any of our builds. Put on one zero, their energies agreed within 0.13 meV per atom in nine of ten, but about one magnetic run in fifty ended in another state."}, "notes": ["A learned potential took the relaxation's first steps, and DFT finished it. No distortion of lower symmetry was looked for, except any that an order of spins or orbitals brings, so the crystal may be unstable against one.", "The hull is built from a list of measured and predicted phases of these elements, in the same method. Most of those were relaxed by a learned potential and then loosely by DFT, which in a few left the potential's cell as it was.", "In our tests the cohesive energies of 22 transition metals missed by 0.4 eV per atom on average, and a compound carries its elements' errors in proportion.", "The states at the Fermi level are averaged over about 0.1 eV.", "A label such as Y1 counts that element's sites, in the structure's order.", "The formation energy is relative to hcp Y (ferromagnetic in r²SCAN, unlike the real metal; the moments lower that metal by about 40 meV per Y atom), hcp Sc (ferromagnetic in r²SCAN, unlike the real metal; the moments lower that metal by about 40 meV per Sc atom) and fcc Ag.", "Our list of phases has no other structure of this formula, so none was compared."], "caution": "Some of these results are doubtful; see the notes after them.", "values": {"formation_energy_eV_per_atom": -0.17, "energy_above_hull_meV_per_atom": 75, "cohesive_energy_eV_per_atom": 3.81, "band_gap_eV": 0.0, "states_at_fermi_level_per_eV_per_atom": 0.87, "unenhanced_sommerfeld_coefficient_mJ_per_K2_per_mol_of_atoms": 2.05, "density_g_per_cm3": 6.03, "volume_Å3_per_atom": 24.94, "magnetic_order": "ferromagnetic", "kind_of_order_is_decided_in_this_method": false, "net_moment_μB_per_formula_unit": 0.39, "dimensions_of_bonding": 3, "is_polar": false, "nearest_neighbours_Å": {"Y–Ag": 3.09, "Y–Sc": 3.17}, "neighbours": {"Y1": "4 Ag at 3.10 Å, 4 Sc at 3.17 Å and 6 Y (2 at 3.69 and 4 at 3.78 Å)", "Y2": "8 Ag (4 at 3.17 and 4 at 3.30 Å) and 6 Y (4 at 3.58 and 2 at 3.69 Å)", "Y3": "6 Ag (2 at 3.09 and 4 at 3.18 Å), 2 Sc at 3.31 Å and 6 Y (2 at 3.58, 2 at 3.69 and 2 at 3.78 Å)", "Sc": "8 Y (4 at 3.17 and 4 at 3.31 Å), 4 Ag at 3.59 Å and 2 Sc at 3.69 Å", "Ag1": "8 Y (4 at 3.09 and 4 at 3.17 Å) [cube]", "Ag2": "8 Y (2 at 3.10, 4 at 3.18 and 2 at 3.30 Å), 2 Sc at 3.59 Å and 4 Ag (2 at 3.69 and 2 at 3.77 Å)"}, "lowest_mixture_of_other_formulas": [{"formula": "YAg", "space_group": "Pm-3m", "share_of_atoms": 0.5, "formation_energy_eV_per_atom": -0.323, "structure_is_from": "the Materials Project"}, {"formula": "Y2Ag", "space_group": "Pnma", "share_of_atoms": 0.375, "formation_energy_eV_per_atom": -0.221, "structure_is_by_analogy": true}, {"formula": "Sc", "share_of_atoms": 0.125}], "energy_above_that_mixture_meV_per_atom": 75}, "structure": {"cell": {"a": 3.687, "b": 5.167, "c": 10.473}, "sites": [["Y", "1a", 0, 0, 0], ["Y", "1c", 0, 0, 0.5], ["Y", "2r", 0, 0.5, 0.2629], ["Sc", "1f", 0.5, 0.5, 0], ["Ag", "1h", 0.5, 0.5, 0.5], ["Ag", "2s", 0.5, 0, 0.2381]], "relaxed_in": "r²SCAN", "before_relaxation": {"source": "a calculated one from the Alexandria database", "space_group": "Pmmm", "cell": {"a": 3.654, "b": 5.217, "c": 10.546}, "sites": [["Y", "1a", 0, 0, 0], ["Y", "1c", 0, 0, 0.5], ["Y", "2r", 0, 0.5, 0.2606], ["Sc", "1f", 0.5, 0.5, 0], ["Ag", "1h", 0.5, 0.5, 0.5], ["Ag", "2s", 0.5, 0, 0.2411]]}}, "notes_on_the_results": {"notes": ["The magnetic order is undecided, since the lowest states are too close to rank with confidence. DFT often gives a metal weak moments that the real one lacks, so this one's may not be real."]}, "run_times": {"relaxation_and_ground_state": ["The learned potential PET-MAD, first guess at the structure, which DFT may not use (8 atoms): 14 s on 4 vCPUs (AMD EPYC).", "r²SCAN single point, 11 runs (8 atoms): from 11 s (180 k-points, light settings) to 39 s (180 k-points, spin-polarised, light settings) on 4 vCPUs (AMD EPYC), summing to 4.7 min.", "r²SCAN single point (8 atoms, 440 k-points, spin-polarised): 21 s on 16 vCPUs (AMD EPYC).", "r²SCAN relaxation, 3 runs (8 atoms, 4 steps): from 10 s (180 k-points) to 37 s (440 k-points, spin-polarised) on 16 vCPUs (AMD EPYC), summing to 61 s.", "r²SCAN single point with band energies (8 atoms, 440 k-points, bands at 225 k-points, spin-polarised): 34 s on 16 vCPUs (AMD EPYC).", "Together these used 51 vCPU-minutes."]}}